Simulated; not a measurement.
{"formula": "Ba5Ti2As6", "space_group": "Pbam", "property": "band gap", "method": {"name": "HSE06, without phonons or spin–orbit coupling, but for the values that name the coupling", "program": "dft", "known_error": "In our tests on 27 semiconductors to which it gave under 1 eV, HSE06 missed the measured gap by 0.2 eV on average."}, "notes": ["Coordinates of k are in the reciprocal axes of the conventional cell."], "structure": {"cell": {"a": 12.663, "b": 14.976, "c": 4.363}, "sites": [["Ba", "2a", 0, 0, 0], ["Ba", "4g", 0.0764, 0.2462, 0], ["Ba", "4g", 0.1629, 0.4995, 0], ["Ti", "4h", 0.1761, 0.7103, 0.5], ["As", "4g", 0.1746, 0.8026, 0], ["As", "4h", 0.0195, 0.6193, 0.5], ["As", "4h", 0.1731, 0.1006, 0.5]], "relaxed_in": "r²SCAN+rVV10", "starting_structure": "a calculated one from the Alexandria database"}, "values": {"band_gap_eV": 0.84, "gap_type": "indirect", "valence_top_at": "Γ", "conduction_bottom_at": "zone-boundary point k = (0, 0, 0.5)", "least_direct_gap_eV": 1.24, "least_direct_gap_at": "zone-boundary point k = (0, 0, 0.5)", "band_gap_with_spin_orbit_eV": 0.83}, "ground_state": {"method": "r²SCAN+rVV10", "program": "dft", "energy_above_hull_meV_per_atom": 78, "band_gap_eV": 0.56, "magnetic_order": "none"}, "notes_on_the_results": {"notes": ["The gap with spin–orbit coupling is HSE06's, less the 0.01 eV that the coupling takes from the gap in r²SCAN on this structure."]}, "run_times": {"this_property": ["HSE06 single point with band energies (26 atoms, 10 k-points, bands at 6 k-points): 64 s on 32 vCPUs (Intel Xeon).", "r²SCAN single point (26 atoms, 12 k-points): 27 s on 4 vCPUs (Intel Xeon).", "r²SCAN single point (26 atoms, 60 k-points): 33 s on 16 vCPUs (Intel Xeon).", "r²SCAN single point with band energies, 3 runs (26 atoms, 32 k-points): from 26 s (bands at 16 k-points) to 55 s (bands at 71 k-points) on 16 vCPUs (Intel Xeon), summing to 1.9 min.", "r²SCAN+SOC single point with band energies (26 atoms, 20 k-points, with a search for the band edges over many further k-points): 52 s on 16 vCPUs (Intel Xeon).", "Together these used 89 vCPU-minutes.", "Of these, the runs added for a study of the band edges with spin–orbit coupling (methods run: r²SCAN, r²SCAN+SOC) used 55 vCPU-minutes.", "A calculation may also rest on runs that weren't added for it."]}}